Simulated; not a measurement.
{"formula": "K2GeP2", "space_group": "Ibam", "property": "orbital make-up of the electronic states", "method": {"name": "r²SCAN+rVV10, with Löwdin's projections of the states", "program": "our DFT code", "known_error": "In our tests on 61 crystals, our DFT code and VASP agreed within 0.05 eV on a centre and 1 point on a share nine times in ten, but another choice of orbitals often changes a share by 10 to 60% of itself, and typically moves a centre by 0.1 eV, or by 0.3 for an early metal's d and 0.7 for a metal's p."}, "notes": ["Our DFT code projects the states on free atoms' orbitals, made orthogonal by Löwdin's method, and our own script averages over energy, so counts and shares are approximate.", "A shell's centre is the mean energy of the middle 80% of its filled states, over all its element's atoms, and its marks are the means around their 10% and 90% points. Its count includes its share of the bonds, so a formally empty shell has one too.", "Energies are from the valence-band top, and states are counted down to −17 eV. A shell may have gaps between its marks, so its centre is a mean and needn't be a level. Weight in a distant band can pull a mark far out, and the centre too.", "The shares of the highest filled and the lowest empty state are means over any states that are degenerate with them. Those within 0.3 eV can differ, since a flatter band nearby can outweigh that state.", "The rest of the states lies in shells that aren't named, such as most elements' outer s, or in no orbital, as between the atoms. Most metals' empty p shells aren't projected on, so their neighbours' counts and shares take in part of that weight.", "The remaining notes are on the crystal's structure and ground state.", "The gap in r²SCAN+rVV10 is typically 20 to 30% too narrow, by our tests."], "structure": {"cell": {"a": 6.823, "b": 12.969, "c": 6.295}, "sites": [["K", "8j", 0.1623, 0.3549, 0], ["Ge", "4a", 0, 0, 0.25], ["P", "8j", 0.1713, 0.1, 0]], "relaxed_in": "r²SCAN+rVV10", "starting_structure": "a calculated one, made by putting other elements into a structure from the Materials Project or the Crystallography Open Database and relaxing it with the learned potential PET-OMat"}, "values": {"filled_shells": {"K 3p": {"electrons_per_atom": 6.0, "centre_eV": -14.42, "lower_mark_eV": -14.6, "upper_mark_eV": -14.3}, "Ge 4s": {"electrons_per_atom": 1.3, "centre_eV": -9.36, "lower_mark_eV": -12.8, "upper_mark_eV": -5.5}, "Ge 4p": {"electrons_per_atom": 2.5, "centre_eV": null, "lower_mark_eV": null, "upper_mark_eV": -1.8}, "P 3p": {"electrons_per_atom": 4.1, "centre_eV": -1.91, "lower_mark_eV": -5.3, "upper_mark_eV": -0.4}}, "shares_within_0.3_eV_of_the_valence_band_top_percent": {"P 3p": 96, "the rest": 4}, "shares_within_0.3_eV_of_the_conduction_band_bottom_percent": {"P 3p": 42, "Ge 4s": 24, "Ge 4p": 5, "the rest": 29}, "shares_of_the_highest_filled_state_percent": {"P 3p": 98, "the rest": 2}, "shares_of_the_lowest_empty_state_percent": {"P 3p": 37, "Ge 4s": 23, "Ge 4p": 6, "the rest": 35}}, "ground_state": {"method": "r²SCAN+rVV10", "program": "our DFT code", "energy_above_hull_meV_per_atom": 0, "magnetic_order": "none"}, "notes_on_the_results": {"notes": ["Part of Ge 4p lies far down, among the s bands, which pull its lower mark down to −10.7 eV, and can pull its centre too, which comes out at −4.98 eV, so neither is given as a value.", "The highest energy at which K 3p holds most of the states is −14.29 eV, and the next band begins 1.40 eV above that."]}, "run_times": {"this_property": ["Our DFT code, r²SCAN+rVV10 single point with density of states (10 atoms, 5×5×5 k-mesh, 10×10×10 k-mesh for the density of states): 25 s on 16 vCPUs (Intel Xeon)."]}}